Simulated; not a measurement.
{"formula": "Au5Zn2", "space_group": "Ibam", "property": "Mössbauer parameters", "of": {"nucleus": "197Au"}, "method": {"name": "r²SCAN", "program": "dft", "known_error": "Those of linear gold(I) were 11 to 38% too small, and those of square-planar gold(III) up to 1.9 mm/s off, most of all where the measured one is near zero."}, "notes": ["Spin–orbit coupling is left out, which can move the gradients at and beside Au. In our tests it moved some heavy elements' by next to nothing, and Bi's in Bi₂Se₃ by over half.", "Where the asymmetry is near 1, the signs and Vzz's axis say little."], "caution": "Some of these results are doubtful; see the notes after them.", "values": {"sites": {"Au1": {"isomer_shift_mm_per_s": null, "quadrupole_splitting_mm_per_s": -0.71, "Vzz_1e21_V_per_m2": -5.97, "asymmetry": 0.87, "Vzz_axis": "along c (towards a neighbouring Au)"}, "Au2": {"isomer_shift_mm_per_s": null, "quadrupole_splitting_mm_per_s": 2.25, "Vzz_1e21_V_per_m2": 19.9, "asymmetry": 0.65, "Vzz_axis": "at 55° to its shortest bond (to Zn)"}, "Au3": {"isomer_shift_mm_per_s": null, "quadrupole_splitting_mm_per_s": -1.85, "Vzz_1e21_V_per_m2": -17.3, "asymmetry": 0.19, "Vzz_axis": "at 36° to its shortest bond (to Zn)"}}}, "structure": {"cell": {"a": 6.806, "b": 12.554, "c": 5.515}, "sites": [["Au", "4a", 0, 0, 0.25], ["Au", "8g", 0, 0.2309, 0.25], ["Au", "8j", 0.1571, 0.4134, 0], ["Zn", "8j", 0.2269, 0.6223, 0]], "relaxed_in": "r²SCAN", "starting_structure": "a calculated one from the Alexandria database"}, "ground_state": {"method": "r²SCAN", "program": "dft", "energy_above_hull_meV_per_atom": 19, "magnetic_order": "none"}, "notes_on_the_results": {"notes": ["The parameters are for atoms at rest. Velocities are for the γ ray of 77.3 keV. The splitting has the sign of eQVzz, for the ground level's tabulated quadrupole moment Q of +547 mb (Stone, IAEA, INDC(NDS)-0833, 2021). A site's number counts its element's sites in the structure's order.", "At Au1 the isomer shift comes out as +0.30 mm/s.", "At Au1, a coarser mesh of k-points changes the quadrupole splitting by 0.06 mm/s.", "At Au2 the isomer shift comes out as +1.30 mm/s.", "At Au3 the isomer shift comes out as +0.41 mm/s.", "By Löwdin's projections in the DFT code, Au1's d orbitals hold 9.76 electrons, and dxy + dx²−y² − (dxz + dyz)/2 − dz² is +0.02, with z along the axis of Vzz; Au2's d orbitals hold 9.77 electrons, and dxy + dx²−y² − (dxz + dyz)/2 − dz² is −0.04, with z along the axis of Vzz; Au3's d orbitals hold 9.81 electrons, and dxy + dx²−y² − (dxz + dyz)/2 − dz² is +0.02, with z along the axis of Vzz. These counts move charge from anions to cations, so they compare only between sites with like neighbours, and to about 0.03 electron. A positive imbalance makes Vzz more positive, but uneven p orbitals, which aren't counted, often outweigh it.", "The isomer shift is against a source in Pt, from the density at the nucleus by a straight line that is fitted to the measured shifts of 12 sites. It misses those by nearly a fifth of their range, so the shift isn't given as a value."]}, "run_times": {"this_property": ["r²SCAN single point with electric field gradients (14 atoms, 864 k-points): 2.9 min on 4 vCPUs (Intel Xeon).", "r²SCAN single point with electric field gradients on a coarser k-mesh as a check (14 atoms, 432 k-points): 1.7 min on 4 vCPUs (Intel Xeon).", "r²SCAN single point (14 atoms, 432 k-points): 29 s on 16 vCPUs (Intel Xeon).", "Together these used 26 vCPU-minutes."]}}